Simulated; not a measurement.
{"formula": "Cr2Ni9Ge", "space_group": "P4/mmm", "property": "plasma frequency and Fermi velocity", "method": {"name": "r²SCAN", "program": "The DFT code and BoltzTraP2 26.3.1", "known_error": "In our tests on 28 metals, its plasma frequencies missed the measured ones by 13% in the median and were mostly too high, most of all in the magnets Fe and FeSn, at 1.7 and 2.6 times the measured."}, "notes": ["BoltzTraP2 interpolated the bands from 6561 irreducible k-points. The sums over the Fermi surface are at 300 K, without spin–orbit coupling. The plasma frequency is Drude's, unscreened. All electrons are taken to have one mean free path λ, which isn't calculated. Correlations that make electrons heavier are left out.", "These are the figures of the magnetic order that is given, and can change much with that order.", "The remaining notes are on the crystal's structure and ground state.", "r²SCAN puts the magnetic metals Cr, Fe and Co too low in energy beside many of their compounds, so one that has been made can seem unstable, most of all where that element is among its competing phases.", "r²SCAN can give a metal moments that are too large, or that the real one lacks, and can choose the wrong order."], "values": {"plasma_frequency_eV": 2.98, "rms_fermi_velocity_1e5_m_per_s": 1.91, "resistivity_times_mean_free_path_1e-16_ohm_m2": 12.3, "lowest_plasma_frequency_eV": 2.46, "highest_plasma_frequency_eV": 3.21, "resistivity_times_mean_free_path_along_best_axis_1e-16_ohm_m2": 10.7, "resistivity_times_mean_free_path_along_worst_axis_1e-16_ohm_m2": 17.4, "spin_polarisation_of_current_percent": 33}, "structure": {"cell": {"a": 3.53, "c": 10.583}, "sites": [["Cr", "2g", 0, 0, 0.334], ["Ni", "1c", 0.5, 0.5, 0], ["Ni", "2e", 0, 0.5, 0.5], ["Ni", "2h", 0.5, 0.5, 0.3323], ["Ni", "4i", 0, 0.5, 0.1662], ["Ge", "1a", 0, 0, 0]], "relaxed_in": "r²SCAN", "starting_structure": "a calculated one from the Alexandria database"}, "ground_state": {"method": "r²SCAN", "program": "dft", "energy_above_hull_meV_per_atom": 22, "magnetic_order": "ferromagnetic"}, "notes_on_the_results": {"notes": ["The plasma frequency is 3.21 eV in the ab plane and 2.46 along c, with a root mean square of 2.98.", "The resistivity times λ is 10.7 × 10⁻¹⁶ Ω m² in the ab plane and 17.4 along c, with a harmonic mean of 12.3.", "The mean plasma frequency is 2.43 eV for the majority spin and 1.72 eV for the minority spin, which add in squares. In these sums the two spins have 0.62 and 0.40 states per eV and atom, with root-mean-square velocities of 1.99 and 1.77 × 10⁵ m/s. With one relaxation time, the current's spin polarisation is 33%, in favour of the majority spin."]}, "run_times": {"this_property": ["r²SCAN single point with band energies, 37 runs (12 atoms, 784 k-points, spin-polarised): from 26 s (bands at 72 k-points) to 56 s (bands at 320 k-points) on 16 vCPUs (AMD EPYC), summing to 23 min.", "BoltzTraP2, band interpolation and Boltzmann transport, 5 runs (12 atoms): from 6 s (26 bands, 72 irreducible k-points) to 57 s (27 bands, 2,464 irreducible k-points) on 4 vCPUs (AMD EPYC), summing to 95 s.", "BoltzTraP2, band interpolation and Boltzmann transport (12 atoms, 27 bands, 6,561 irreducible k-points): 5.4 min on 32 vCPUs (AMD EPYC).", "Together these used 9.2 vCPU-hours."]}}